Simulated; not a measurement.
{"formula": "CsAuBr3", "space_group": "I4/mmm", "property": "relaxed structure and ground state", "method": {"name": "vdW-DF-cx", "program": "VASP 6.6.1", "in_general": "The crystal is relaxed with density functional theory in VASP, a plane-wave PAW code, using vdW-DF-cx, a nonlocal van der Waals functional, with spin. DFT starts from a learned potential's guess (PET-MAD or PET-OMat) where that lies near the starting structure, and from the starting structure too where the guess goes far. A few collinear magnetic orders are tried wherever a moment survives, and the relaxation keeps the starting symmetry unless such an order lowers it. All this is at 0 K, for perfectly ordered crystals, without zero-point energy, spin–orbit coupling or a Hubbard U. VASP gives the energies, forces and stresses, and our own optimiser moves the atoms and the cell, with the stress corrected for the finite cutoff."}, "structure": {"cell": {"a": 7.663, "c": 11.269}, "sites": [["Cs", "4d", 0, 0.5, 0.25], ["Au", "2a", 0, 0, 0], ["Au", "2b", 0, 0, 0.5], ["Br", "4e", 0, 0, 0.2182], ["Br", "8h", 0.2689, 0.2689, 0]], "relaxed_in": "vdW-DF-cx", "starting_structure": "a calculated one from the Materials Project", "before_relaxation": {"space_group": "I4/mmm", "cell": {"a": 7.81, "c": 11.461}, "sites": [["Cs", "4d", 0, 0.5, 0.25], ["Au", "2a", 0, 0, 0], ["Au", "2b", 0, 0, 0.5], ["Br", "4e", 0, 0, 0.2131], ["Br", "8h", 0.2746, 0.2746, 0]]}}, "values": {"volume_Å3_per_atom": 33.09, "density_g_per_cm3": 5.72, "formation_energy_eV_per_atom": -0.907, "band_gap_eV": 0.3, "least_direct_gap_eV": 0.34, "magnetic_order": "none"}, "notes_on_the_results": {"notes": ["Relaxed CsAuBr₃: space group I4/mmm, 10 atoms in the primitive cell, 33.09 Å³ per atom, 5.72 g/cm³", "Neighbours: Cs has 12 Br (4 at 3.85 and 8 at 3.91 Å) [CsBr₁₂ cuboctahedron]. Au1 has 6 Br (2 at 2.46 and 4 at 2.91 Å, the nearest two 180° apart). Au2 has 6 Br (4 at 2.50 and 2 at 3.18 Å) [AuBr₄ square]. Br1 has 2 Au at 2.46 and 3.18 Å (180° apart) and 4 Cs at 3.85 Å. Br2 has 2 Au at 2.50 and 2.91 Å (180° apart) and 4 Cs at 3.91 Å.", "Formation energy: −0.907 eV per atom, from bcc Cs (space group Im-3m), fcc Au (space group Fm-3m) and solid Br₂ (space group Cmce).", "Magnetism: no moments survive from a start with parallel spins.", "Band gap (vdW-DF-cx): 0.30 eV, indirect, from a point near k = (0.4, 0, 0) to a point near k = (0.5, 0, 0.02). At their nearest, the two edges' k-points lie 0.08 Å⁻¹ apart. The least direct gap is 0.34 eV, at a point near k = (0.46, 0, 0.04). Here k is in the reciprocal axes of the conventional cell."]}, "run_times": {"this_calculation": ["VASP, vdW-DF-cx single point, 3 runs (10 atoms): from 64 s (16 k-points, spin-polarised, light settings) to 94 s (4×4×4 k-mesh) on 16 vCPUs, summing to 4.0 min.", "The learned potential PET-OMat, finite-difference Hessian to precondition DFT's relaxation (10 atoms): 8 s on 4 vCPUs (AMD EPYC).", "VASP, vdW-DF-cx relaxation (10 atoms, 3×3×3 k-mesh, 5 steps): 3.9 min on 16 vCPUs (AMD EPYC).", "VASP, vdW-DF-cx single point with band energies (10 atoms, 75 k-points, bands at 159 k-points): 5.0 min on 16 vCPUs (AMD EPYC).", "Together these used 3.5 vCPU-hours."]}}